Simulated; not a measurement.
{"formula": "ZnSe2O5", "space_group": "Pbcn", "property": "point defect", "of": {"defect": "interstitial H"}, "method": {"name": "r²SCAN supercell at one k-point, searched from several starting structures in PBEsol, corrected for its size, and set against HSE06's band edges", "program": "VASP 6.6.1, with our DFT code for the band edges and the permittivity, and pydefect 0.10.1 for the correction"}, "notes": ["Charges from +1 to −1 were calculated, in a supercell of 128 atoms whose images lie 12.5 Å apart. There, at one mean-value k-point, away from Γ, VASP relaxed eleven defect structures with PBEsol, and then, with r²SCAN, the best at each charge that the defect held. A relaxation stops, often at its first step in the second functional, once it is predicted to gain under 4 meV more in the first or 8 meV in the second, and that gain is counted. One that runs out of steps may have up to 50 meV left. The size correction (after Kumagai and Oba) uses a static permittivity of 9.5 to 15.0 by axis.", "Only its likeliest places were calculated, so a lower one may have been missed. Only the nearest neighbours are listed, so longer bonds may be left out. HSE06 often makes so wide a gap too narrow, by a few tenths of an eV or, in the widest, by over 2 eV, so levels may lie further from one edge or both than is given, and one just inside the true gap may be missed. The edges' error also passes into the formation energies of charged states, and of those with a shallow or localised carrier.", "The remaining notes are on the crystal's structure and ground state.", "The gap in r²SCAN is typically 20 to 30% too narrow, by our tests."], "structure": {"cell": {"a": 6.801, "b": 10.436, "c": 6.055}, "sites": [["Zn", "4c", 0, 0.0597, 0.25], ["Se", "8d", 0.1319, 0.3453, 0.0296], ["O", "4c", 0, 0.4309, 0.25], ["O", "8d", 0.1579, 0.0668, 0.5448], ["O", "8d", 0.1951, 0.2097, 0.1569]], "relaxed_in": "r²SCAN", "starting_structure": "a calculated one from the Materials Project"}, "values": {"host_band_gap_eV": 4.41, "stable_charges": [1, -1], "transition_levels": [{"charges": "+1/-1", "above_valence_band_eV": 2.68, "below_conduction_band_eV": 1.72}], "formation_energy_with_fermi_level_at_valence_band_top_eV": {"+1": -0.98, "0": 1.88, "-1": 4.38}, "formation_energy_with_fermi_level_in_mid_gap_eV": 1.22, "growth_for_these_energies": {"chemical_potentials_from_elements_at_0_K_eV": {"H": -1.04}, "in_equilibrium_with": ["elemental Se", "solid ZnSeO₃ from the Materials Project", "solid Zn(HSeO₃)₂ (structure by analogy)"]}, "capture_of_a_carrier": {"charge_before": -1, "captures": "hole", "zero_phonon_line_eV": 2.51, "relaxation_energy_eV": 0.96, "mean_phonon_energy_meV": 55, "huang_rhys_factor": null, "classical_barrier_to_nonradiative_capture_eV": 0.63, "emission_peak_if_radiative_eV": 1.55, "emission_width_at_300_K_eV": 0.61}}, "ground_state": {"method": "r²SCAN", "program": "our DFT code", "energy_above_hull_meV_per_atom": 0, "magnetic_order": "none"}, "notes_on_the_results": {"notes": ["Aligned by the mean electrostatic potential, HSE06's valence-band top lies 0.54 eV below r²SCAN's, and its conduction-band bottom 0.36 eV above r²SCAN's, whose gap is 3.50 eV with the supercell's settings. Unless it is said below, a deep level stays put while those edges move, so its depth changes by that edge's shift.", "The level (+1/−1) takes more than one electron at once (negative U), and there the charge 0 lies 0.18 eV higher.", "At a charge of +1, it has 1 O at 0.97 Å. At a charge of −1, it has 1 O at 0.96 Å.", "By these energies the crystal can't form from O₂ at 1000 K and 1 bar (−1.10 eV for O), so the growth that needs the least of that gas is taken, whether or not it is the best. From H₂ gas at 1000 K and 1 bar, whatever else that would form, H⁺ costs −1.31 eV with the Fermi level at the valence-band top.", "At a charge of −1 the defect can capture a hole from the valence-band top, which frees 2.51 eV. The atoms then move, by 8.4 amu^½ Å in mass-weighted distance, and give 0.96 eV to phonons, so the emission peaks at 1.55 eV. Of that relaxation, 0.25 eV is the correction for the cell's size, mostly for the ions' polarisation beyond it. The motion and its forces are only those within the cell. By the forces that set off that motion, the phonons' mean energy is 55 meV, and so the Huang–Rhys factor is 17. That makes the band 0.54 eV wide at half its height in the cold, and 0.61 eV at 300 K. The two states' parabolas cross 0.63 eV up, which is the classical barrier to capture without light. Any error in HSE06's gap passes into these energies. This capture is at the level (0/−1), 2.51 eV above the valence-band top and 1.90 eV below the conduction-band bottom. That isn't among the levels above, since the state at a charge of 0 misses being stable by 0.18 eV where it comes nearest. In that state, with one unpaired electron and 57% of the atoms' spin on one Se, it has 1 O at 0.97 Å. Stiff modes rule the phonons' mean energy, and far softer ones the atoms' motion, so that Huang–Rhys factor can't be trusted. In our tests in GaN, this method's emission peaks were 0.15 to 0.9 eV too low.", "In r²SCAN the lowest state at a charge of −1 came from the proton's own structure, and lies 0.32 eV below the best from the other starting structures. From +1 to that state the H stays bonded to O, and one Se–O bond lengthens from 1.83 to 2.77 Å.", "H is bonded at −1 as it is at +1, so it isn't a hydride there, and the two electrons are on the host.", "Steam and hydrogen's other gaseous compounds are counted only as solids at 0 K, so in a crystal that hydrogen reduces easily the true formation energy is higher. With the Fermi level less than 0.98 eV above the valence-band top, or less than 0.02 eV below the conduction-band bottom, its energy is below zero, so it would form until it had pushed the Fermi level back."], "on_the_method": {"known_error": "This sort of defect wasn't checked systematically, but donors' levels deeper than 0.1 eV were 0.4 eV from measured ones on average, and anion vacancies' 0.6 eV; formation energies were 0.5 eV off for Schottky and Frenkel pairs, nearly all in halides, and a like calculation of neutral oxygen vacancies was 0.8 eV off."}}, "run_times": {"this_property": ["Our DFT code, r²SCAN single point (32 atoms, 24 k-points): 18 s on 4 vCPUs (AMD EPYC).", "Our DFT code, HSE06 single point with band energies (32 atoms, 18 k-points, bands at 1 k-point): 2.3 min on 16 vCPUs (AMD EPYC).", "Our DFT code, r²SCAN single point with band energies (32 atoms, 75 k-points, bands at 4 k-points): 12 s on 16 vCPUs (AMD EPYC).", "Our DFT code, r²SCAN DFPT Γ-point phonons, permittivity and Born charges with their ground state (32 atoms, 24 k-points, further k-points of its own for the field's response): 1.7 min on 16 vCPUs (AMD EPYC).", "pydefect, finite-size charge corrections, 13 runs: 2 to 3 s each on 4 vCPUs (AMD EPYC), summing to 37 s.", "Its runs, timed or not, include those on the perfect crystal, and any on an element, but not those behind its hull of competing phases."]}}